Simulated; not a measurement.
{"formula": "Au2Zn5", "space_group": "C2/c", "property": "electric field gradients and quadrupole couplings", "method": {"name": "r²SCAN", "program": "dft", "known_error": "These runs use's own PAW data, which differ from the ground state's."}, "notes": ["The gradients are for atoms at rest. Vzz is the tensor's principal value of largest size. A coupling is the size of eQVzz/h, for the isotope's tabulated quadrupole moment Q (Stone, IAEA, INDC(NDS)-0833, 2021). A site's number counts its element's sites in the structure's order.", "Spin–orbit coupling is left out, which can move the gradients at and beside Au. In our tests it moved some heavy elements' by next to nothing, and Bi's in Bi₂Se₃ by over half."], "caution": "Some of these results are doubtful; see the notes after them.", "values": {"sites": {"Au": {"Vzz_1e21_V_per_m2": -9.19, "asymmetry": 0.66, "Vzz_axis": "towards a neighbouring Zn", "isotope": "197Au", "quadrupole_coupling_size_MHz": 122, "highest_NQR_line_MHz": 65.0}, "Zn1": {"Vzz_1e21_V_per_m2": -2.36, "asymmetry": 0.21, "isotope": "67Zn", "quadrupole_coupling_size_MHz": 6.98, "highest_NQR_line_MHz": 2.08}, "Zn2": {"Vzz_1e21_V_per_m2": 3.3, "asymmetry": 0.83, "isotope": "67Zn", "quadrupole_coupling_size_MHz": 9.74, "highest_NQR_line_MHz": 2.65}, "Zn3": {"Vzz_1e21_V_per_m2": -2.68, "asymmetry": 0.72, "isotope": "67Zn", "quadrupole_coupling_size_MHz": 7.9, "highest_NQR_line_MHz": 2.19}}}, "structure": {"cell": {"a": 14.192, "b": 4.566, "c": 7.177, "beta": 102.51}, "sites": [["Au", "8f", 0.1231, 0.1837, 0.1007], ["Zn", "4e", 0, 0.825, 0.25], ["Zn", "8f", 0.0716, 0.3211, 0.4279], ["Zn", "8f", 0.1931, 0.3053, 0.7849]], "relaxed_in": "r²SCAN", "starting_structure": "a calculated one from the Alexandria database"}, "ground_state": {"method": "r²SCAN", "program": "dft", "energy_above_hull_meV_per_atom": 26, "magnetic_order": "none"}, "notes_on_the_results": {"notes": ["By Löwdin's projections in the DFT code, Au's d orbitals hold 9.77 electrons, and dxy + dx²−y² − (dxz + dyz)/2 − dz² is +0.01, with z along the axis of Vzz. These counts move charge from anions to cations, so they compare only between sites with like neighbours, and to about 0.03 electron. A positive imbalance makes Vzz more positive, but uneven p orbitals, which aren't counted, often outweigh it.", "The gradient at Au is less sure than the known error says. Those of linear gold(I) were 11 to 38% too small, and those of square-planar gold(III) up to 1.9 mm/s off, most of all where the measured one is near zero.", "At Zn1, Zn2 and Zn3, a coarser mesh of k-points may change the gradient by up to a quarter, or by 0.04 × 10²¹ V/m² where it is small.", "Where the asymmetry is near 1, Vzz's sign and axis say little."]}, "run_times": {"this_property": ["r²SCAN single point with electric field gradients (14 atoms, 972 k-points): 71 s on 16 vCPUs (Intel Xeon).", "r²SCAN single point with electric field gradients on a coarser k-mesh as a check (14 atoms, 432 k-points): 46 s on 4 vCPUs (Intel Xeon).", "r²SCAN single point (14 atoms, 432 k-points): 27 s on 16 vCPUs (AMD EPYC).", "Together these used 29 vCPU-minutes."]}}